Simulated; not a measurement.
{"formula": "Ca2Rh3IrGe4", "space_group": "P-4m2", "property": "electric field gradients and quadrupole couplings", "method": {"name": "r²SCAN", "program": "dft", "known_error": "These runs use's own PAW data, which differ from the ground state's."}, "notes": ["The gradients are for atoms at rest. Vzz is the tensor's principal value of largest size. A coupling is the size of eQVzz/h, for the isotope's tabulated quadrupole moment Q (Stone, IAEA, INDC(NDS)-0833, 2021). A site's number counts its element's sites in the structure's order.", "Spin–orbit coupling is left out, which can move the gradients at and beside Ir. In our tests it moved some heavy elements' by next to nothing, and Bi's in Bi₂Se₃ by over half."], "values": {"sites": {"Ca": {"Vzz_1e21_V_per_m2": -2.12, "asymmetry": 0.11, "isotope": "43Ca", "quadrupole_coupling_size_MHz": 2.09, "highest_NQR_line_MHz": 0.447}, "Rh1": {"Vzz_1e21_V_per_m2": -0.41, "asymmetry": 0.0}, "Rh2": {"Vzz_1e21_V_per_m2": -0.38, "asymmetry": 0.0}, "Rh3": {"Vzz_1e21_V_per_m2": null}, "Ir": {"Vzz_1e21_V_per_m2": 3.98, "asymmetry": 0.0, "Vzz_axis": "along c", "isotope": "191Ir", "quadrupole_coupling_size_MHz": 78.4, "highest_NQR_line_MHz": 39.2}, "Ge1": {"Vzz_1e21_V_per_m2": 3.98, "asymmetry": 0.54, "isotope": "73Ge", "quadrupole_coupling_size_MHz": 18.8, "highest_NQR_line_MHz": 3.07}, "Ge2": {"Vzz_1e21_V_per_m2": 4.71, "asymmetry": 0.03, "isotope": "73Ge", "quadrupole_coupling_size_MHz": 22.3, "highest_NQR_line_MHz": 3.72}}}, "structure": {"cell": {"a": 4.146, "c": 10.407}, "sites": [["Ca", "2g", 0, 0.5, 0.2507], ["Rh", "1a", 0, 0, 0], ["Rh", "1b", 0.5, 0.5, 0], ["Rh", "1c", 0.5, 0.5, 0.5], ["Ir", "1d", 0, 0, 0.5], ["Ge", "2g", 0, 0.5, 0.6242], ["Ge", "2g", 0, 0.5, 0.877]], "relaxed_in": "r²SCAN", "starting_structure": "a guess, made by putting other elements into another crystal's structure, and relaxing or resizing it with learned potentials"}, "ground_state": {"method": "r²SCAN", "program": "dft", "energy_above_hull_meV_per_atom": 0, "magnetic_order": "none"}, "notes_on_the_results": {"notes": ["In 10²¹ V/m², Vzz comes out as +0.13 (asymmetry 0.00) at Rh3. That isn't given as a value, since it changes much with the k-points.", "By Löwdin's projections in the DFT code, Ir's d orbitals hold 8.11 electrons, and dxy + dx²−y² − (dxz + dyz)/2 − dz² is −0.14, with z along the axis of Vzz. These counts move charge from anions to cations, so they compare only between sites with like neighbours, and to about 0.03 electron. A positive imbalance makes Vzz more positive, but uneven p orbitals, which aren't counted, often outweigh it.", "The gradient at Ir is less sure than the known error says.", "At Ca, Rh1, Rh2, Ge1 and Ge2, a coarser mesh of k-points may change the gradient by up to a quarter, or by 0.04 × 10²¹ V/m² where it is small."]}, "run_times": {"this_property": ["r²SCAN single point with electric field gradients (10 atoms, 2,250 k-points): 1.9 min on 4 vCPUs (Intel Xeon).", "r²SCAN single point with electric field gradients on a coarser k-mesh as a check (10 atoms, 1,014 k-points): 1.8 min on 4 vCPUs (Intel Xeon).", "r²SCAN single point (10 atoms, 486 k-points): 51 s on 4 vCPUs (AMD EPYC).", "Together these used 18 vCPU-minutes."]}}